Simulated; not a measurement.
{"formula": "ScPaV2O8", "space_group": "I-4", "property": "magnetic ordering temperature, exchange couplings and magnons", "method": {"name": "r²SCAN fit to collinear orders' energies, with a classical Monte Carlo", "program": "The DFT code and UppASD 6.0.2", "known_error": "On insulators in our tests, it came within a quarter of the measured ordering temperature for 8 of 17, and was mostly too high."}, "notes": ["The couplings are from the energies of collinear orders, with the relaxed crystal held. 15 runs were made, in cells of up to 24 atoms. The k-meshes have 64 to 128 points.", "The magnons are from linear spin-wave theory without anisotropy.", "The Curie–Weiss temperature is much rougher than an ordering temperature, and can have the wrong sign where couplings compete.", "A coupling's neighbours are the number of such pairs that an atom of its first site has, on average.", "With the same couplings, quantum spins S would have mean-field and Curie–Weiss temperatures (S + 1)/S times as large as these classical ones.", "An element's sites are numbered as they come in the structure.", "The values leave out spin–orbit coupling.", "The remaining notes are on the crystal's structure and ground state.", "Few compounds of Pa have been made, so a missing competing phase is likelier than usual.", "r²SCAN can choose the wrong magnetic order, or give one to a crystal that really has none."], "caution": "The crystal's structure or ground state is in some doubt; see the notes after the results.", "structure": {"cell": {"a": 5.013, "c": 10.702}, "sites": [["Sc", "2a", 0, 0, 0], ["Pa", "2c", 0, 0.5, 0.25], ["V", "2b", 0, 0, 0.5], ["V", "2d", 0, 0.5, 0.75], ["O", "8g", 0.1668, 0.2355, 0.8332], ["O", "8g", 0.1777, 0.7394, 0.4186]], "relaxed_in": "r²SCAN", "starting_structure": "a calculated one from the Alexandria database"}, "values": {"curie_temperature_K": 56, "mean_field_temperature_K": 70, "curie_weiss_temperature_K": 70, "model_keeps_the_order": true, "magnon_bandwidth_meV": 53, "spin_wave_stiffness_meV_Å2": 137, "exchange_stiffness_pJ_per_m": 0.81, "mean_spins_with_what_they_induce_μB": {"V1": 1.0, "V2": 1.0}, "chief_couplings": [{"pair": "V1–V2", "distance_Å": 3.67, "neighbours": 4, "J_meV": 2.58}, {"pair": "V1–V2", "distance_Å": 6.21, "neighbours": 4, "J_meV": 0.74}, {"pair": "V1–V1", "distance_Å": 5.01, "neighbours": 4, "J_meV": 1.05}, {"pair": "V1–V1", "distance_Å": 6.42, "neighbours": 8, "J_meV": 0.29}, {"pair": "V2–V2", "distance_Å": 5.01, "neighbours": 4, "J_meV": 0.27}, {"pair": "V2–V2", "distance_Å": 6.42, "neighbours": 8, "J_meV": 0.05}, {"pair": "V2–V2", "distance_Å": 7.09, "neighbours": 4, "J_meV": 0.35}]}, "ground_state": {"method": "r²SCAN", "program": "dft", "energy_above_hull_meV_per_atom": 64, "magnetic_order": "ferromagnetic"}, "notes_on_the_results": {"notes": ["They are fitted to E = −Σ J e·e over pairs of unit vectors, so a positive J favours parallel spins. There are 8 couplings, out to 7.1 Å, which take in those of longer bonds. Of the couplings, 1 is too small to tell from none, and taken as none. The fit has no separate term for one bond within that reach, at 6.21 Å, so its coupling is either missing or taken in by others. The fit misses the energies by 0.02 meV per spin, where those energies span 13 meV per spin.", "All of one atom's couplings add up to: V1 +19.8, V2 +16.2 meV.", "In the model this order is stable against every small turn, so no spiral, canting or other order lies lower.", "The remaining notes are on the crystal's structure and ground state.", "Without a U, the gap in r²SCAN of a compound with moments on an open d shell can be several times too narrow."]}, "run_times": {"this_property": ["r²SCAN single point, 5 runs (spin-polarised): from 24 s (12 atoms, 128 k-points) to 56 s (24 atoms, 64 k-points) on 4 vCPUs (Intel Xeon), summing to 3.1 min.", "r²SCAN single point, 10 runs (24 atoms, spin-polarised): from 13 s (64 k-points) to 40 s (80 k-points) on 16 vCPUs (Intel Xeon), summing to 5.2 min.", "UppASD, classical Heisenberg Monte Carlo temperature scan with the model's ground state and spin waves (2 spins and 22 couplings per cell, supercells of some thousands of spins): 17 s on 16 vCPUs (AMD EPYC).", "Together these used 1.7 vCPU-hours."]}}